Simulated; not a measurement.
{"formula": "ZnFeF5·2H2O", "space_group": "Imma", "property": "refractive index and optical absorption", "method": {"name": "r²SCAN+U by independent particles, moved to HSE06's gap, without excitons, local fields, phonons or spin–orbit coupling", "program": "dft", "known_error": "We have no test on magnets, and in our tests on 54 other crystals with direct gaps over 1.2 eV, it missed the refractive index measured below the gap by 3% on average."}, "notes": ["In a magnet one shift for all transitions is crude, and those within an ion's own shell, which colour many such crystals, are missing.", "The onsets share the error of HSE06's gap. In our tests on 44 magnetic insulators of 3d metals, HSE06 missed the measured gap, mostly an edge of absorption, by 0.7 eV on average, and was usually too wide.", "Coordinates of k are in the reciprocal axes of the conventional cell.", "The remaining notes are on the crystal's structure and ground state.", "A measured crystal that otherwise matches it is reported with a distortion to a lower symmetry, which the calculated one lacks.", "In our tests on five chlorides and bromides, the gap in r²SCAN with a U was up to 1.5 eV too narrow. We have tested no fluoride, whose gap may be several eV too narrow.", "r²SCAN+U can choose the wrong magnetic order, or give one to a crystal that really has none."], "values": {"refractive_index_at_long_wavelengths": 1.5, "electronic_permittivity": 2.25, "refractive_index_at_589_nm": 1.51, "refractive_index_at_589_nm_by_polarisation": {"along a": 1.53, "along b": 1.5, "along c": 1.51}, "birefringence_at_long_wavelengths": 0.025, "birefringence_at_589_nm": 0.024, "abbe_number": 48, "onset_of_direct_absorption_at_1_per_μm_eV": 4.87, "onset_above_band_gap_eV": 0.14, "onset_of_direct_absorption_at_10_per_μm_eV": 5.48, "direct_absorption_at_589_nm_per_μm": 0, "efficiency_of_an_ideal_solar_cell_0.5_μm_thick_by_direct_absorption_percent": 0.0}, "structure": {"cell": {"a": 7.489, "b": 10.812, "c": 6.449}, "sites": [["Zn", "4a", 0, 0, 0], ["Fe", "4c", 0.25, 0.25, 0.25], ["O", "8h", 0, 0.0565, 0.7012], ["H", "16j", 0.1044, 0.0837, 0.6239], ["F", "4e", 0, 0.25, 0.3335], ["F", "16j", 0.2058, 0.1233, 0.045]], "relaxed_in": "r²SCAN+U (U = 2.5 eV on Fe)", "starting_structure": "a calculated one from the Alexandria database"}, "ground_state": {"method": "r²SCAN+U", "program": "dft", "energy_above_hull_meV_per_atom": 0, "magnetic_order": "antiferromagnetic"}, "notes_on_the_results": {"notes": ["Every transition is moved up by 1.46 eV, which makes the least direct gap 4.74 eV, as in HSE06. That is also its band gap.", "The transition across r²SCAN+U's least direct gap, at the zone-boundary point k = (0.5, 0, 0.5), is forbidden or nearly so: its Kane energy 2|p|²/m is under 0.01 eV. No transition at that point up to 3.0 eV higher has a mean Kane energy of 1 eV.", "The polarisations' onsets lie close together: their spread, from where one reaches 1 per μm to where all do, is 0.01 eV.", "Up to 12 eV, the mean ε₂, smoothed by 0.1 eV, has peaks of 0.50 at 5.6 eV, 1.9 at 6.7 eV, 1.1 at 8.0 eV and 1.1 at 9.6 eV."]}, "run_times": {"this_property": ["HSE06 single point with band energies (26 atoms, 3×3×3 k-mesh, bands at 5 k-points, spin-polarised): 62 s on 16 vCPUs (Intel Xeon).", "r²SCAN+U single point with independent-particle optics (26 atoms, 144 k-points, 72-point k-mesh for the optics, 153 bands, k·p interpolation between the k-points, spin-polarised): 83 s on 16 vCPUs (Intel Xeon).", "r²SCAN+U single point with independent-particle optics (26 atoms, 144 k-points, 1 k-point for the optics, 47 empty bands, spin-polarised): 73 s on 16 vCPUs (Intel Xeon).", "Together these used 58 vCPU-minutes."]}}